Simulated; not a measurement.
{"formula": "Hf5Co6Zn", "space_group": "Immm", "property": "electric field gradients and quadrupole couplings", "method": {"name": "r²SCAN", "program": "dft", "known_error": "In our tests on 74 crystals, none a known magnet or with a U, 83 quadrupole couplings lay typically 10% from the measured ones, but small ones can be far off, and in four salts with nearly degenerate d orbitals Fe's Mössbauer splittings were mostly 1.6 to 3 times too large."}, "notes": ["The gradients are for atoms at rest. Vzz is the tensor's principal value of largest size. A coupling is the size of eQVzz/h, for the isotope's tabulated quadrupole moment Q (Stone, IAEA, INDC(NDS)-0833, 2021). A site's number counts its element's sites in the structure's order.", "Spin–orbit coupling is left out, which can move the gradients at and beside Hf. In our tests it moved some heavy elements' by next to nothing, and Bi's in Bi₂Se₃ by over half.", "The gradients are those of the magnetic state, whose order, uneven filling of the orbitals or slight distortion can give a site a gradient or an asymmetry that the structure's symmetry forbids. Where it makes a site's atoms differ, the largest is given. An NQR line leaves out the hyperfine field of that order, which would split it.", "The remaining notes are on the crystal's structure and ground state.", "r²SCAN puts the magnetic metals Cr, Fe and Co too low in energy beside many of their compounds, so one that has been made can seem unstable, most of all where that element is among its competing phases.", "r²SCAN can give a metal moments that are too large, or that the real one lacks, and can choose the wrong order."], "caution": "Some of these results are doubtful; see the notes after them.", "structure": {"cell": {"a": 4.393, "b": 6.254, "c": 13.207}, "sites": [["Hf", "2a", 0, 0, 0], ["Hf", "4i", 0, 0, 0.3439], ["Hf", "4j", 0.5, 0, 0.1696], ["Co", "4h", 0, 0.2618, 0.5], ["Co", "8l", 0, 0.2454, 0.1692], ["Zn", "2d", 0.5, 0, 0.5]], "relaxed_in": "r²SCAN", "starting_structure": "a calculated one from the Alexandria database"}, "values": {"sites": {"Hf1": {"Vzz_1e21_V_per_m2": 11.0, "asymmetry": 0.93, "isotope": "177Hf", "quadrupole_coupling_size_MHz": 893, "highest_NQR_line_MHz": 173}, "Hf2": {"Vzz_1e21_V_per_m2": -3.25, "asymmetry": 0.97, "isotope": "177Hf", "quadrupole_coupling_size_MHz": 265, "highest_NQR_line_MHz": 51.0}, "Hf3": {"Vzz_1e21_V_per_m2": -1.07, "asymmetry": 0.65, "isotope": "177Hf", "quadrupole_coupling_size_MHz": 87.3, "highest_NQR_line_MHz": 17.9}, "Co1": {"Vzz_1e21_V_per_m2": 1.56, "asymmetry": 0.66, "Vzz_axis": "along c", "isotope": "59Co", "quadrupole_coupling_size_MHz": 15.8, "highest_NQR_line_MHz": 3.24}, "Co2": {"Vzz_1e21_V_per_m2": -0.38, "asymmetry": 0.68, "Vzz_axis": "along its bonds to Hf and Zn", "isotope": "59Co", "quadrupole_coupling_size_MHz": 3.84, "highest_NQR_line_MHz": 0.783}, "Zn": {"Vzz_1e21_V_per_m2": -0.74, "asymmetry": 0.39, "isotope": "67Zn", "quadrupole_coupling_size_MHz": 2.18, "highest_NQR_line_MHz": 0.637}}}, "ground_state": {"method": "r²SCAN", "program": "dft", "energy_above_hull_meV_per_atom": 10, "magnetic_order": "ferromagnetic"}, "notes_on_the_results": {"notes": ["At Co2, a coarser mesh of k-points changes the gradient by 17%.", "By Löwdin's projections, Co1's d orbitals hold 7.87 electrons, and dxy + dx²−y² − (dxz + dyz)/2 − dz² is +0.06, with z along the axis of Vzz; Co2's d orbitals hold 7.83 electrons, and dxy + dx²−y² − (dxz + dyz)/2 − dz² is −0.03, with z along the axis of Vzz. These counts move charge from anions to cations, so they compare only between sites with like neighbours, and to about 0.03 electron. A positive imbalance makes Vzz more positive, but uneven p orbitals, which aren't counted, often outweigh it.", "At Hf1, Hf2, Hf3 and Zn, a coarser mesh of k-points may change the gradient by up to a quarter, or by 0.04 × 10²¹ V/m² where it is small.", "Where the asymmetry is near 1, Vzz's sign and axis say little."]}, "run_times": {"this_property": ["r²SCAN single point with electric field gradients, 2 runs (12 atoms, spin-polarised): 2.5 min (480 k-points) and 5.2 min (1,080 k-points) on 16 vCPUs (Intel Xeon).", "r²SCAN single point (12 atoms, 480 k-points, spin-polarised): 90 s on 16 vCPUs (Intel Xeon).", "Together these used 2.4 vCPU-hours."]}}